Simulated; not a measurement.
{"formula": "C7H14ClN10O6Sm", "space_group": "P-1", "property": "orbital make-up of the electronic states", "method": {"name": "r²SCAN+rVV10, with Löwdin's projections of the states", "program": "our DFT code", "known_error": "In our tests on 61 crystals, our DFT code and VASP agreed within 0.05 eV on a centre and 1 point on a share nine times in ten, but another choice of orbitals often changes a share by 10 to 60% of itself, and typically moves a centre by 0.1 eV, or by 0.3 for an early metal's d and 0.7 for a metal's p."}, "notes": ["Our DFT code projects the states on free atoms' orbitals, made orthogonal by Löwdin's method, and our own script averages over energy, so counts and shares are approximate.", "A shell's centre is the mean energy of the middle 80% of its filled states, over all its element's atoms, and its marks are the means around their 10% and 90% points. Its count includes its share of the bonds, so a formally empty shell has one too.", "Energies are from the valence-band top, and states are counted down to −12 eV. A shell may have gaps between its marks, so its centre is a mean and needn't be a level. Weight in a distant band can pull a mark far out, and the centre too.", "The shares of the highest filled and the lowest empty state are means over any states that are degenerate with them. Those within 0.3 eV can differ, since a flatter band nearby can outweigh that state.", "The rest of the states lies in shells that aren't named, such as most elements' outer s, or in no orbital, as between the atoms. Most metals' empty p shells aren't projected on, so their neighbours' counts and shares take in part of that weight.", "The d shell of Sm is wide enough to take in part of the neighbours' states, so its weight in the filled states can be too high.", "The remaining notes are on the crystal's structure and ground state.", "Sm is calculated as trivalent, with its 4f electrons held in the core, so their moment and levels are left out. Its PAW file is pslibrary's, regenerated with an added f projector that was set by agreement with VASP.", "Sm's empty 4f level may really lie below the conduction band, and narrow the gap.", "The gap in r²SCAN+rVV10 is usually too narrow, unless a real 4f level lies inside it."], "caution": "Some of these results are doubtful; see the notes after them.", "structure": {"cell": {"a": 8.777, "b": 9.827, "c": 9.984, "alpha": 65.16, "beta": 85.29, "gamma": 71.36}, "sites": [["Sm", "2i", 0.1095, 0.1759, 0.0605], ["C", "2i", 0.0866, 0.548, 0.7975], ["C", "2i", 0.1238, 0.0405, 0.7784], ["C", "2i", 0.1744, 0.6359, 0.6682], ["C", "2i", 0.2413, 0.102, 0.6672], ["C", "2i", 0.3009, 0.5893, 0.0327], ["C", "2i", 0.3293, 0.4419, 0.5627], ["C", "2i", 0.3705, 0.912, 0.5499], ["O", "2i", -0.009, 0.6284, 0.8571], ["O", "2i", 0.0725, 0.9379, 0.7722], ["O", "2i", 0.0869, 0.0994, 0.871], ["O", "2i", 0.1212, 0.4022, 0.837], ["O", "2i", 0.1626, 0.691, 0.0686], ["O", "2i", 0.2694, 0.8989, 0.1341], ["N", "2i", 0.1183, 0.6369, 0.4332], ["N", "2i", 0.1852, 0.1342, 0.4193], ["N", "2i", 0.1825, 0.5523, 0.362], ["N", "2i", 0.21, 0.5701, 0.5605], ["N", "2i", 0.2357, 0.054, 0.3419], ["N", "2i", 0.2687, 0.0473, 0.5516], ["N", "2i", 0.3126, 0.4303, 0.4367], ["N", "2i", 0.3511, 0.915, 0.4173], ["N", "2i", 0.4467, 0.3493, 0.6699], ["N", "2i", 0.4692, 0.794, 0.6635], ["H", "2i", 0.1031, 0.7595, 0.6126], ["H", "2i", 0.1503, 0.6346, 0.1772], ["H", "2i", 0.1918, 0.2301, 0.6152], ["H", "2i", 0.217, 0.8375, 0.1092], ["H", "2i", 0.2883, 0.6289, 0.7122], ["H", "2i", 0.2772, 0.4833, 0.0417], ["H", "2i", 0.3561, 0.0694, 0.7261], ["H", "2i", 0.3282, 0.6556, 0.9201], ["H", "2i", 0.3678, 0.8917, 0.0803], ["H", "2i", 0.4041, 0.556, 0.1072], ["H", "2i", 0.4166, 0.3292, 0.7754], ["H", "2i", 0.4435, 0.2881, 0.3629], ["H", "2i", 0.4976, 0.8161, 0.7475], ["H", "2i", 0.473, 0.7451, 0.3435], ["Cl", "2i", 0.4301, 0.1756, 0.0434]], "relaxed_in": "r²SCAN+rVV10", "starting_structure": "a measured one from the Crystallography Open Database"}, "values": {"filled_shells": {"Sm 5d": {"electrons_per_atom": 1.2, "centre_eV": -3.94, "lower_mark_eV": -7.7, "upper_mark_eV": -1.4}, "C 2p": {"electrons_per_atom": 2.3, "centre_eV": -5.9, "lower_mark_eV": -9.7, "upper_mark_eV": -2.5}, "O 2p": {"electrons_per_atom": 4.7, "centre_eV": -3.66, "lower_mark_eV": -7.6, "upper_mark_eV": -1.1}, "N 2p": {"electrons_per_atom": 3.4, "centre_eV": -4.77, "lower_mark_eV": -10.3, "upper_mark_eV": -0.8}, "H 1s": {"electrons_per_atom": 0.6, "centre_eV": -6.17, "lower_mark_eV": -9.6, "upper_mark_eV": -2.7}, "Cl 3p": {"electrons_per_atom": 5.6, "centre_eV": -1.54, "lower_mark_eV": -2.4, "upper_mark_eV": -0.9}}, "shares_within_0.3_eV_of_the_valence_band_top_percent": {"N 2p": 85, "C 2p": 6, "O 2p": 5, "Cl 3p": 1, "H 1s": 1, "the rest": 3}, "shares_within_0.3_eV_of_the_conduction_band_bottom_percent": {"N 2p": 84, "C 2p": 5, "Sm 5d": 2, "O 2p": 2, "H 1s": 2, "the rest": 5}, "shares_of_the_highest_filled_state_percent": {"N 2p": 80, "O 2p": 9, "C 2p": 6, "H 1s": 1, "Cl 3p": 1, "the rest": 3}, "shares_of_the_lowest_empty_state_percent": {"N 2p": 82, "C 2p": 5, "Sm 5d": 3, "O 2p": 2, "H 1s": 1, "the rest": 6}}, "ground_state": {"method": "r²SCAN+rVV10", "program": "our DFT code", "energy_above_hull_meV_per_atom": 209, "magnetic_order_without_4f_moments": "none"}, "notes_on_the_results": {"notes": ["What a shell has below the lowest energy that is counted, as in the 2s bands of N, O and F, is left out, so its count can be short. That limit may run through a band here, so the marks and centres of N 2p may depend on it."]}, "run_times": {"this_property": ["Our DFT code, r²SCAN+rVV10 single point with density of states (78 atoms, 3×3×3 k-mesh, 294-point k-mesh for the density of states): 4.9 min on 16 vCPUs (AMD EPYC)."]}}